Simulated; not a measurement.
{"compound": "Cr(C16H22Si2)", "formula": "C16H22CrSi2", "g_per_mol": 322.5, "ligands_with_charges_guessed_from_their_bond_lengths": {"C16H22Si2": "C[Si](C)(c1ccccc1)[Si](C)(C)c1ccccc1, bound by 12 C"}, "crystal": "The start is a measured structure (at 100 K, Braunschweig and Kupfer, 2007, doi:10.1021/om700479h; COD 4073577). As it's used here, it's in Pnma and is made of molecules, with 4 C16H22CrSi2 in a primitive cell.", "method": "Plane-wave PAW DFT in VASP 6.6.1, at 520 eV, without spin–orbit coupling. rev-vdW-DF2 relaxed the crystal, with its cell and in its starting symmetry unless a mode at Γ proved clearly unstable, and the free molecule. r²SCAN-D4, r²SCAN+rVV10 and, in all but the dearest crystals, PBE0-D4 are single points on those structures. The compound is taken to stay this crystal and to evaporate whole: melting, other crystal forms, the loss of a ligand and decomposition weren't calculated, so a value doesn't show that it can be sublimed. Each molecule is in a cube that keeps it over 9 Å from its images, with a dipole correction. The crystal's k-mesh is 2×2×2 for its energies, in a primitive cell of 9.7×11.9×13.2 Å, and repeats over at least 10.5 Å for its relaxation. PBE0's exact exchange is cut off at 7 Å in both phases. No larger or smaller molecule was tried in the vapour. Every method shares rev-vdW-DF2's harmonic vibrations. The crystal has no thermal expansion or disorder, which overstates the entropy of sublimation and the pressure. The gas is ideal, with one conformer and any mirror image. Above its melting point the real pressure is the liquid's, which is lower. The vibrations come from finite differences, of 0.007 Å in the gas and 0.007 Å in the crystal, in a cell of 328 atoms at one k-point, with Phonopy and no dipole–dipole correction. Imaginary modes count as real, and none as under 8 cm⁻¹. By our own approximation, each group that can turn has a weak further spring, so that its entropy tends to a free rotor's and doesn't grow without limit.", "known_errors": ["In a check against measurements, rev-vdW-DF2 met our marks for enthalpies and temperatures, but missed our mark for changes between like compounds. They're mostly halides, carbonyls, cyclopentadienyls and β-diketonates, with no amide or alkoxide. Some vibrations, single points and gases' shapes were redone after its first scores.", "On 69 measured crystals the enthalpy's mean error was 13% in rev-vdW-DF2, 13% in r²SCAN-D4, 19% in r²SCAN+rVV10 and 11% in PBE0-D4, with biases of +8%, +3%, +17% and +3%. Part of that is the measurements', as two of one compound differ by 13% on average, in the 39 that have several. In rev-vdW-DF2 the change between 92 like pairs was off by 14 kJ/mol (81% of its mean size), with the right sign in 40 of the 53 changes of 10 kJ/mol or more.", "On 29, the kelvins at which a measured pressure is reached were off by 8%, 12%, 8% and 12%, in that order of methods, and the pressures by a mean 1.0, 1.6, 1.0 and 1.7 powers of ten. For the 16 metal-organics, hypothetical packings included, log10 of the calculated pressure over the measured one averaged +1.2, +1.9, +0.1 and +2.4, and 9 M(acac)3's entropies of sublimation were 12 to 20% too high, which r²SCAN+rVV10's high enthalpies offset.", "Hypothetical packings were off by 24% in 25 enthalpies and 15% in 6 temperatures, in rev-vdW-DF2. The worst temperature, ZrBr4's, was off by -44%.", "A second DFT program, our DFT code, repeated 44 early crystals' static energies on the same structures. It differed by a mean 1.5% in r²SCAN+rVV10, but was always lower in rev-vdW-DF2: by 4 to 7% for compounds with carbon, and by up to 18% for halides.", "In small crystals, 680 eV (six tested) or finer grids (five) moved the static energies by 0.6% at most. Another 3 Å on the least vacuum and the mesh's least repeat (eleven) moved them by up to 0.3%, or 2% in SbI3. A larger cell for the vibrations moved six crystals' entropies by up to 1.6%, and their lowest optical modes by up to 7%, but in 39 whose first cell had forces of over 0.04 eV/Å it moved the entropy by up to 6%, and in 17 of those a low mode by 10 to 58%. ", "For a random 30 early molecules of over 35 atoms, a longer search of the gas's shapes, from another seed, gained at most 0.6 kJ/mol (0.3% of the static energy). "], "spin": {"net_unpaired_electrons": "0", "about": "The lowest that was found in r²SCAN, for the molecule in its starting shape. It's held in both phases, with the crystal's molecules parallel.", "others_in_kJ_per_mol_above_it": {"2": 122, "4": 325}}, "sublimation": [{"change": "Cr(C16H22Si2), crystal → Cr(C16H22Si2), gas", "static_energy_kJ_per_mol": {"rev-vdW-DF2": 122.2, "r²SCAN-D4": 112.0, "r²SCAN+rVV10": 127.8, "PBE0-D4": 110.2, "range": "17.6 kJ/mol, 15% of their mean size"}, "enthalpy_at_298_K_kJ_per_mol": {"rev-vdW-DF2": 117.3, "r²SCAN-D4": 107.1, "r²SCAN+rVV10": 123.0, "PBE0-D4": 105.3, "range": "17.7 kJ/mol, 16% of their mean size"}, "entropy_at_298_K_and_1_bar_J_per_mol_K": 227, "zero_point_change_kJ_per_mol": -3.3}], "vapour_pressure_over_the_crystal": {"°C": [25, 100, 150, 200], "log10_Pa": {"r²SCAN-D4": [-1.9, 1.8, 3.6, 5.0], "r²SCAN+rVV10": [-4.7, 1.6, 3.2], "PBE0-D4": [-1.6, 2.1, 5.2]}, "K_at_which_it_is_133_Pa_(1_Torr)": {"rev-vdW-DF2": 417, "r²SCAN-D4": 380, "r²SCAN+rVV10": 438, "PBE0-D4": 374, "range": "64 K, 16% of their mean size"}}, "parts_of_the_first_static_energy_kJ_per_mol": {"parting_the_rigid_molecules_in_rev-vdW-DF2": 124.3, "their_relaxing_in_the_gas_in_rev-vdW-DF2": -2.1, "the_D4_term_of_r²SCAN-D4": 75.5, "the_D4_term_of_PBE0-D4": 122.0}, "in_rev-vdW-DF2": {"mean_bonds_Å": {"measured": {"Cr–C": 2.153}, "relaxed_crystal": {"Cr–C": 2.144}, "gas": {"Cr–C": 2.136}}, "crystal": {"density_g_per_cm3": 1.415, "short_contacts_between_molecules_Å": {"C···H": 2.69, "H···H": 2.25, "Si···H": 3.36}, "lowest_optical_modes_at_Γ_cm-1": "33 40 40 42 47 47 48 49 50 55 55 58", "space_group": "Pnma", "hall_symbol": "-P 2ac 2n", "cell_Å_and_degrees": [13.18, 11.858, 9.69, 90.0, 90.0, 90.0], "fractional_sites": "Cr 0.0158 0.2500 0.5991; Si 0.2535 0.2500 0.4307; Si 0.1238 0.2500 0.2643; C 0.3344 0.3809 0.4190; C 0.1278 0.3803 0.1526; C 0.0337 0.2500 0.8193; C 0.8527 0.2500 0.5904; C 0.0701 0.3535 0.7651; C 0.8907 0.3532 0.5372; C 0.1423 0.3533 0.6561; C 0.9661 0.3532 0.4319; C 0.1792 0.2500 0.5986; C 0.0056 0.2500 0.3773; H 0.3842 0.3917 0.5095; H 0.2881 0.4580 0.4100; H 0.3821 0.3756 0.3257; H 0.0615 0.3860 0.0837; H 0.1963 0.3772 0.0873; H 0.1315 0.4584 0.2141; H 0.9755 0.2500 0.8996; H 0.7972 0.2500 0.6743; H 0.0404 0.4334 0.8043; H 0.8647 0.4332 0.5811; H 0.1669 0.4342 0.6127; H 0.9969 0.4341 0.3968"}, "gas": {"Cr(C16H22Si2)": {"search": "The learned potential OrbMol-v2 relaxed 16 shaken starts, with any groups turned, and no other isomer tried. DFT relaxed the shape that it has in the crystal's start, and the potential's lowest. They ended within 0.3 kJ/mol.", "ligand_atoms_at_bonding_distance": "Cr has 12 C", "dipole_D": 0.39, "symmetry_within_0.3_Å": {"symmetry_number": 2}, "lowest_modes_cm-1": "7i 74 117 118 129 144 144 153 153 159 163 167", "structure_Å": "Cr 0.209 -1.043 0.838; Si 0.793 1.410 -1.641; Si -1.404 1.638 -0.809; C 1.877 2.923 -1.318; C 0.858 0.981 -3.480; C -1.714 3.296 0.041; C -2.734 1.355 -2.120; C 1.930 -2.279 1.136; C -1.080 -1.966 2.276; C 2.216 -0.955 1.559; C 1.404 -2.501 -0.162; C -0.774 -0.644 2.691; C -1.586 -2.191 0.970; C 1.972 0.140 0.687; C 1.161 -1.403 -1.031; C -0.970 0.446 1.800; C -1.780 -1.097 0.082; C 1.435 -0.059 -0.624; C -1.472 0.243 0.476; H 2.926 2.719 -1.591; H 1.856 3.229 -0.261; H 1.531 3.781 -1.917; H 1.888 0.743 -3.790; H 0.221 0.117 -3.725; H 0.507 1.831 -4.087; H -2.699 3.303 0.538; H -1.698 4.117 -0.694; H -0.950 3.521 0.801; H -3.736 1.328 -1.662; H -2.722 2.167 -2.865; H -2.585 0.409 -2.663; H 2.067 -3.117 1.825; H -0.880 -2.811 2.940; H 2.574 -0.771 2.576; H 1.133 -3.513 -0.477; H -0.336 -0.468 3.678; H -1.777 -3.211 0.624; H 2.146 1.156 1.056; H 0.701 -1.595 -2.006; H -0.672 1.449 2.123; H -2.117 -1.302 -0.939"}}}, "doubts": ["Some of these results are doubtful; see the notes after them."], "notes_on_the_results": {"doubts": ["Free Cr(C16H22Si2) has 1 mode under 15 cm⁻¹ in size. Unless it's only a group's turning, such a mode swings too far in the harmonic model, and each may overstate the pressure two to four times."]}, "run_times": ["r²SCAN single point on a molecule, to choose its spin, in VASP, 3 runs (41 atoms): 77 to 273 s each on 16 vCPUs (AMD EPYC, Intel Xeon).", "rev-vdW-DF2 relaxation of a crystal and its cell in VASP (164 atoms): 2,178 s on 16 vCPUs (Intel Xeon).", "rev-vdW-DF2 force constants of a crystal by finite differences in VASP, 10 runs (328 atoms): 4,157 to 10,330 s each on 32 vCPUs (AMD EPYC, Intel Xeon).", "phonons and free energies from the force constants, in Phonopy (164 atoms): 8 s on 4 vCPUs (Intel Xeon).", "single points on a crystal, up to r²SCAN+rVV10, in VASP (164 atoms): 634 s on 16 vCPUs (Intel Xeon).", "single points on a crystal, up to PBE0, in VASP (164 atoms): 4,975 s on 32 vCPUs (AMD EPYC).", "rev-vdW-DF2 single point on a molecule in its crystal's shape, in VASP (41 atoms): 146 s on 16 vCPUs (AMD EPYC).", "a search of a molecule's shapes, with the learned potential OrbMol-v2 (41 atoms): 140 s on 8 vCPUs (AMD EPYC).", "rev-vdW-DF2 relaxation of a molecule in VASP, 2 runs (41 atoms): 715 to 1,418 s each on 16 vCPUs (AMD EPYC, Intel Xeon).", "rev-vdW-DF2 force constants of a molecule by finite differences in VASP, 2 runs (41 atoms): 1,764 to 1,910 s each on 16 vCPUs (AMD EPYC, Intel Xeon).", "single points on a molecule, up to r²SCAN+rVV10, in VASP (41 atoms): 916 s on 16 vCPUs (AMD EPYC).", "single points on a molecule, up to PBE0, in VASP (41 atoms): 379 s on 16 vCPUs (AMD EPYC)."]}